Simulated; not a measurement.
{"formula": "Y2MnGa6", "space_group": "Fm-3m", "property": "magnetic ground state among collinear orders", "method": {"name": "r²SCAN", "program": "dft", "known_error": "On metals of V to Ni other than oxides and halides in our tests, it told rightly whether a magnet has a net moment or is an antiferromagnet in 82 of 96, made strong magnets' net moments 14% too large on average, and gave moments to 13 of 22 that have no magnetic order. Its competing phases and elements may have used one too. Put on one zero, their energies agreed within 0.13 meV per atom in nine of ten, but about one magnetic run in fifty ended in another state."}, "notes": ["The moments are spins alone, and a site's is that within a sphere whose radius is about 0.4 of its atom's shortest bond.", "The polarisation is averaged over about 0.1 eV.", "Moments that are too large can reverse the polarisation's sign, as they do in iron.", "In our tests r²SCAN made most magnetic metals' net moments too large, a few by over half. A weak moment can be several times too large, and even a large one may not be real."], "caution": "Some of these results are doubtful; see the notes after them.", "values": {"magnetic_order": "ferromagnetic", "kind_of_order_is_decided_in_this_method": true, "net_moment_μB_per_formula_unit": 2.57, "magnetisation_T": 0.18, "site_moments_μB": {"Mn": 2.97, "Ga": -0.04}, "spin_polarisation_at_fermi_level_percent": 1, "list_of_orders": [{"order": "parallel spins", "energy_meV_per_magnetic_atom": 0}, {"order": "spins opposed in 1/4 of the Mn–Mn pairs at 6.17 Å", "energy_meV_per_magnetic_atom": 30}, {"order": "spins opposed in half of the Mn–Mn pairs at 6.17 Å", "energy_meV_per_magnetic_atom": 81}, {"order": "spins opposed in 2/3 of the Mn–Mn pairs at 6.17 Å", "energy_meV_per_magnetic_atom": 142}]}, "structure": {"cell": {"a": 8.722}, "sites": [["Y", "8c", 0.25, 0.25, 0.25], ["Mn", "4a", 0, 0, 0], ["Ga", "24e", 0.2834, 0, 0]], "relaxed_in": "r²SCAN", "starting_structure": "a calculated one from the Alexandria database"}, "ground_state": {"method": "r²SCAN", "program": "dft", "energy_above_hull_meV_per_atom": 0}, "notes_on_the_results": {"notes": ["By their coarse meshes of k-points, the list's energies can be several meV off.", "This is the lowest state found from five collinear starts. The list's distances and energies, per Mn, are from rougher runs with fewer k-points, on the structure relaxed from parallel spins. With the two compared states relaxed and with the full k-points, the best other state of short period (spins opposed in half of the pairs at 6.17 Å) lies 80 meV per Mn higher. An order that turns over less often, as with two layers up and two down, or unevenly, as with one spin in four, lies closer to parallel spins, at +29 meV per Mn with the full k-points, but isn't counted as the best other state. The list leaves out the state without moments, which lies at +1264."]}}